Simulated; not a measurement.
{"formula": "SbP2O7", "space_group": "Pna2_1", "property": "refractive index and optical absorption", "method": {"name": "r²SCAN by independent particles, moved to HSE06's gap, without excitons, local fields, phonons or spin–orbit coupling", "program": "dft", "known_error": "In our tests on 54 crystals with direct gaps over 1.2 eV, it missed the refractive index measured below the gap by 3% on average, while Abbe numbers were about a quarter too high, and absorption near the edge was often only half the measured."}, "notes": ["If p, d or f levels of Sb form a band edge, spin–orbit coupling mixes them, which can brighten a weak or forbidden transition, though not one that parity forbids, and can shrink the spread between polarisations.", "The onsets share the error of HSE06's gap. In our tests on 31 oxides and halides of Zn, Cd, Ga, In, Ge, Sn or Sb, HSE06's gap was nearly always narrower than the measured one, by 0.55 eV on average.", "The remaining notes are on the crystal's structure and ground state.", "The gap in r²SCAN is typically 20 to 30% too narrow, by our tests."], "values": {"refractive_index_at_long_wavelengths": 1.71, "electronic_permittivity": 2.94, "refractive_index_at_589_nm": 1.74, "refractive_index_at_589_nm_by_polarisation": {"along a": 1.75, "along b": 1.72, "along c": 1.75}, "birefringence_at_long_wavelengths": 0.026, "birefringence_at_589_nm": 0.029, "abbe_number": 42, "onset_of_direct_absorption_at_1_per_μm_eV": 4.19, "onset_above_band_gap_eV": 0.21, "onset_of_direct_absorption_at_10_per_μm_eV": 6.1, "direct_absorption_at_589_nm_per_μm": 0, "efficiency_of_an_ideal_solar_cell_0.5_μm_thick_by_direct_absorption_percent": 0.0}, "structure": {"cell": {"a": 8.029, "b": 16.246, "c": 8.063}, "sites": [["Sb", "4a", 0.0167, 0.1317, 0], ["Sb", "4a", 0.018, 0.3786, 0.4718], ["P", "4a", 0.0729, 0.5706, 0.3545], ["P", "4a", 0.1078, 0.8121, 0.0995], ["P", "4a", 0.1117, 0.3266, 0.0913], ["P", "4a", 0.1235, 0.0951, 0.3736], ["O", "4a", 0.0069, 0.3271, 0.252], ["O", "4a", 0.0249, 0.0214, 0.3322], ["O", "4a", 0.0332, 0.427, 0.6943], ["O", "4a", 0.0514, 0.1422, 0.5355], ["O", "4a", 0.0588, 0.4091, -0.0032], ["O", "4a", 0.0596, 0.2562, 0.98], ["O", "4a", 0.0771, 0.7196, 0.0742], ["O", "4a", 0.1208, 0.4799, 0.3857], ["O", "4a", 0.1345, 0.8332, 0.2773], ["O", "4a", 0.1384, 0.1593, 0.2373], ["O", "4a", 0.1997, 0.5715, 0.9409], ["O", "4a", 0.2057, 0.834, 0.6277], ["O", "4a", 0.2182, 0.6267, 0.3592], ["O", "4a", 0.245, 0.3357, 0.4876]], "relaxed_in": "r²SCAN", "starting_structure": "a calculated one from the Materials Project"}, "ground_state": {"method": "r²SCAN", "program": "dft", "energy_above_hull_meV_per_atom": 0, "magnetic_order": "none"}, "notes_on_the_results": {"notes": ["Every transition is moved up by 0.92 eV, which makes the least direct gap 4.00 eV, as in HSE06. That is also its band gap, to within 0.02 eV.", "The transition across r²SCAN's least direct gap, at Γ, is forbidden or nearly so: its Kane energy 2|p|²/m is under 0.01 eV. The first transition at that point whose mean Kane energy is 1 eV or more lies 2.25 eV higher.", "Some polarisation reaches 1 per μm at 4.14 eV, and at 4.50 eV all of them do, a spread of 0.36 eV. By axis, it is first reached at 4.50 eV along a, 4.17 eV along b and 4.14 eV along c.", "Up to 11 eV, the mean ε₂, smoothed by 0.1 eV, has 7 peaks, of which the lowest in energy and the most prominent are 0.16 at 4.5 eV, 2.3 at 6.3 eV, 3.0 at 6.8 eV and 3.7 at 7.3 eV."]}, "run_times": {"this_property": ["HSE06 single point with band energies (80 atoms, 4 k-points, bands at 7 k-points): 84 s on 32 vCPUs (AMD EPYC).", "r²SCAN single point with independent-particle optics (80 atoms, 18 k-points, 496 bands, k·p interpolation between the k-points): 2.0 min on 16 vCPUs (AMD EPYC).", "r²SCAN single point with independent-particle optics (80 atoms, 18 k-points, 1 k-point for the optics, 122 empty bands): 90 s on 16 vCPUs (AMD EPYC).", "Together these used 1.7 vCPU-hours."]}}